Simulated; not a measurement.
{"formula": "Sc4ZrCo", "space_group": "P4/mmm", "property": "optical response and colour of a metal", "method": {"name": "r²SCAN", "program": "dft", "known_error": "In our tests on 21 metals, its reflectance near 633 nm missed the measured one by 4 percentage points in the median, but by 19 to 28 in copper, TiN and AuAl₂, and in an earlier test by 38 in VN."}, "notes": ["The spectrum is that of independent particles, without local fields or spin–orbit coupling. The free electrons' damping isn't calculated, but taken as 0.1 eV. The transitions between bands are smeared by 0.1 eV, and their lifetimes, which would smooth peaks and dips, are left out.", "A reflectance is a flat surface's at normal incidence, and the colour is that of its mirror reflection in daylight. They and ε are means over polarisations. The film is free-standing and has that mean ε, and the sunlight is AM1.5G. The sphere is far smaller than the wavelength, and a value for a range is a mean over photon energy. The dip is the lowest clear local minimum from 390 to 750 nm, and its place is only rough.", "These are the figures of the magnetic order that is given, and can change much with that order. The plasma energy and colour can be far off if the moments are false.", "The lowest plasmon is taken as the first energy at which ε₁ rises through zero with an ε₂ under 2, or under 5 if that zero is sharp. The strongest peak of energy loss can lie far higher.", "The remaining notes are on the crystal's structure and ground state.", "r²SCAN puts the magnetic metals Cr, Fe and Co too low in energy beside many of their compounds, so one that has been made can seem unstable, most of all where that element is among its competing phases.", "r²SCAN can give a metal moments that are too large, or that the real one lacks, and can choose the wrong order."], "caution": "The crystal's structure or ground state is in some doubt; see the notes after the results.", "structure": {"cell": {"a": 3.193, "c": 12.821}, "sites": [["Sc", "2g", 0, 0, 0.3819], ["Sc", "2h", 0.5, 0.5, 0.1763], ["Zr", "1a", 0, 0, 0], ["Co", "1d", 0.5, 0.5, 0.5]], "relaxed_in": "r²SCAN", "starting_structure": "a calculated one from the Alexandria database"}, "values": {"unscreened_plasma_energy_of_free_electrons_eV": 3.13, "least_unscreened_plasma_energy_over_polarisations_eV": 2.4, "polarisation_of_plasmon_and_onset": "across c", "lowest_plasmon_eV": 7.35, "interband_onset_eV": null, "reflectance_percent": {"450 nm": 46, "550 nm": 48, "633 nm": 50, "650 nm": 51}, "permittivity_at_633_nm": {"ε1": -1.2, "ε2": 15}, "dip_in_reflectance": {"wavelength_nm": 410, "reflectance_percent": 43}, "interband_ε2": {"0.5 eV": 46, "0.75 eV": 42, "1 eV": 37, "1.25 eV": 28, "1.5 eV": 19, "2 eV": 15, "3 eV": 11, "5 eV": 5.8}, "plasmonic_quality_−ε1/ε2_at_633_nm": 0.08, "colour_CIELAB": {"L*": 75, "a*": 1, "b*": 2, "C*": 2}, "sunlight_absorbed_by_an_opaque_piece_percent": 44, "daylight_through_a_10_nm_film_percent": 31, "width_of_hyperbolic_range_eV": 0.0, "absorption_of_a_small_sphere_in_water_um2_per_um3": {"400 to 700 nm": 19, "700 to 1350 nm": 6.2}, "mean_interband_ε2_from_800_to_2500_nm": 35}, "ground_state": {"method": "r²SCAN", "program": "dft", "energy_above_hull_meV_per_atom": 36, "magnetic_order": "ferromagnetic", "kind_of_order_is_decided_in_this_method": false}, "notes_on_the_results": {"notes": ["The free electrons' plasma energy is 3.13 eV (3.4 across c and 2.4 along c). The plasmon is given for light polarised across c, where the crystal conducts best. That polarisation's ε₁ first rises through zero at 2.20 eV, but with an ε₂ of 14 that is too damped to count as a plasmon. The lowest zero that is sharp, or has little loss, is the plasmon at 7.35 eV. By axis, the lowest plasmons are: 7.35 eV (a zero at 2.20 eV is too damped) across c and none under 8 eV (a zero at 0.37 eV is too damped) along c.", "Up to 8 eV, the mean ε₂ of the transitions between bands has a local peak of 4.1 at 6.8 eV. For light polarised across c, the ε₂ of the transitions between bands is already over 1 at 0.3 eV, the lowest energy that is looked at, so no onset is given. A clear window, in which it stays under 1 just above the plasmon, is looked for only where the plasmon lies under 5 eV.", "The absorption of a small sphere of it in water has no strong, clear peak between 0.5 and 5 eV, but rises to 93 μm² per μm³ by 5 eV. The sphere's plasmon needs ε₁ near −3.5 and a small ε₂.", "From 2.21 eV to 3.31 eV, ε₁ is negative for one polarisation and positive for another, and that is the widest of several such stretches. But to count as hyperbolic it has to be larger in size than ε₂ in both, and no such range is 0.05 eV wide. Within that stretch it comes nearest at 2.40 eV, where ε is 1.8 + 14i across c and −2.7 + 14i along c.", "The remaining notes are on the crystal's structure and ground state.", "The magnetic order is undecided, since the lowest states are too close to rank with confidence."]}, "run_times": {"this_property": ["r²SCAN single point with independent-particle optics (6 atoms, 676 k-points, 338-point k-mesh for the optics, 107 bands, k·p interpolation between the k-points, spin-polarised): 2.6 min on 4 vCPUs (Intel Xeon)."]}}